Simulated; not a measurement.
{"formula": "C18H13N5", "space_group": "P-1", "property": "relaxed structure and formation energy", "method": {"name": "r²SCAN+rVV10", "program": "dft", "known_error": "On molecular and organic crystals with hydrogen in our tests, none with a Hubbard U, it put 14 formation energies 0.1 eV per atom below their measured enthalpies, and made volumes 5% too small, on average. Its competing phases and elements may have used any of our builds. Put on one zero, their energies agreed within 0.13 meV per atom in nine of ten, but about one magnetic run in fifty ended in another state."}, "notes": ["The hull is built from a list of measured and predicted phases of these elements, in the same method. Most of those were relaxed by a learned potential and then loosely by DFT, which in a few left the potential's cell as it was.", "The formation energy leaves out zero-point energy, which matters with so much hydrogen.", "The cohesive energy is relative to free atoms, and not to free molecules.", "An organic compound can lie far above the hull and still keep, since its bonds change only over high barriers.", "The groups are judged by their atoms' distances, and leave out bonds to metals.", "A label such as C1 counts that element's sites, in the structure's order.", "The formation energy is relative to graphite, H₂ molecules and N₂ molecules.", "Our list of phases has no other structure of this formula, so none was compared."], "caution": "Some of these results are doubtful; see the notes after them.", "values": {"formation_energy_eV_per_atom": 0.116, "energy_above_hull_meV_per_atom": 294, "cohesive_energy_eV_per_atom": 5.25, "band_gap_eV": 0.88, "gap_is_direct": true, "least_direct_gap_eV": 0.88, "density_g_per_cm3": 1.39, "volume_Å3_per_atom": 9.95, "magnetic_order": "none", "covalent_groups_of_non_metals_per_formula_unit": {"C10H2N4": 1, "C8H11N": 1}, "dimensions_of_bonding": 0, "is_polar": false, "nearest_neighbours_Å": {"C–H": 1.08, "C–N": 1.16, "C–C": 1.39}, "neighbours": {"C1, C3, C5 and C8": "3 C at 1.39 to 1.42 Å", "C2, C6, C12, C14, C16, C17 and C18": "1 H at 1.08 Å and 2 C at 1.39 to 1.41 Å (C–C–C 119 to 121°)", "C4, C7, C9 and C10": "1 N at 1.16 Å and 1 C at 1.42 Å (N–C–C 179 to 180°)", "C11 and C13": "3 H at 1.09 to 1.10 Å and 1 N at 1.45 Å", "C15": "1 N at 1.38 Å and 2 C at 1.41 Å", "H1, H2, H3, H4, H5, H6, H7, H8, H9, H10, H11, H12 and H13": "1 C at 1.08 to 1.10 Å", "N1, N2, N3 and N4": "1 C at 1.16 Å", "N5": "3 C (1 at 1.38 and 2 at 1.45 Å)"}, "lowest_mixture_of_other_formulas": [{"formula": "C", "share_of_atoms": 0.486}, {"formula": "NH3", "space_group": "P2_13", "share_of_atoms": 0.444, "formation_energy_eV_per_atom": -0.365, "structure_is_from": "the Materials Project"}, {"formula": "C3H6N6", "space_group": "P2_1/c", "share_of_atoms": 0.069, "formation_energy_eV_per_atom": -0.23}], "energy_above_that_mixture_meV_per_atom": 294}, "structure": {"cell": {"a": 7.183, "b": 7.982, "c": 13.147, "alpha": 74.28, "beta": 88.42, "gamma": 80.87}, "sites": [["C", "2i", -0.0046, 0.1262, 0.2487], ["C", "2i", 0.0004, 0.4369, 0.2324], ["C", "2i", 0.0389, 0.2921, 0.191], ["C", "2i", 0.0371, 0.9786, 0.2068], ["C", "2i", 0.0806, 0.5833, 0.6683], ["C", "2i", 0.0872, 0.8928, 0.6525], ["C", "2i", 0.121, 0.4366, 0.6254], ["C", "2i", 0.1248, 0.7484, 0.6109], ["C", "2i", 0.1226, 0.3112, 0.0901], ["C", "2i", 0.2096, 0.7679, 0.5103], ["C", "2i", 0.3211, 0.7873, 0.9619], ["C", "2i", 0.3913, 0.4007, 0.3573], ["C", "2i", 0.402, 0.059, 0.8417], ["C", "2i", 0.4011, 0.2188, 0.3809], ["C", "2i", 0.4581, 0.7848, 0.7891], ["C", "2i", 0.4525, 0.4898, 0.259], ["C", "2i", 0.474, 0.5998, 0.8136], ["C", "2i", 0.4737, 0.1266, 0.3094], ["H", "2i", 0.0333, 0.5641, 0.1884], ["H", "2i", 0.1222, 1.0196, 0.6093], ["H", "2i", 0.2241, 0.8788, 0.9938], ["H", "2i", 0.25, 0.677, 0.9605], ["H", "2i", 0.3171, 0.1143, 0.8982], ["H", "2i", 0.3358, 0.472, 0.4135], ["H", "2i", 0.3525, 0.147, 0.4566], ["H", "2i", 0.3578, 0.1399, 0.7626], ["H", "2i", 0.4276, 0.526, 0.889], ["H", "2i", 0.444, 0.7363, 1.0152], ["H", "2i", 0.4402, 0.6322, 0.2383], ["H", "2i", 0.4492, 0.9329, 0.1463], ["H", "2i", 0.477, 0.9855, 0.3306], ["N", "2i", 0.0735, 0.8584, 0.1726], ["N", "2i", 0.1547, 0.3173, 0.5903], ["N", "2i", 0.1881, 0.3257, 0.0074], ["N", "2i", 0.2756, 0.7842, 0.4277], ["N", "2i", 0.3724, 0.8784, 0.8563]], "relaxed_in": "r²SCAN+rVV10", "before_relaxation": {"source": "a measured one from the Crystallography Open Database", "space_group": "P-1", "cell": {"a": 7.325, "b": 7.982, "c": 13.452, "alpha": 74.44, "beta": 87.05, "gamma": 80.3}, "sites": [["C", "2i", 0.0001, 0.1307, 0.2488], ["C", "2i", 0.0017, 0.4396, 0.2328], ["C", "2i", 0.0416, 0.295, 0.1923], ["C", "2i", 0.0433, 0.9812, 0.2066], ["C", "2i", 0.0794, 0.5804, 0.6705], ["C", "2i", 0.0828, 0.8884, 0.655], ["C", "2i", 0.1214, 0.4318, 0.6271], ["C", "2i", 0.1226, 0.7436, 0.6143], ["C", "2i", 0.1242, 0.3139, 0.0917], ["C", "2i", 0.2067, 0.7641, 0.514], ["C", "2i", 0.325, 0.7832, 0.9592], ["C", "2i", 0.3935, 0.3944, 0.3578], ["C", "2i", 0.4002, 0.0574, 0.8439], ["C", "2i", 0.4034, 0.2142, 0.3785], ["C", "2i", 0.4545, 0.7873, 0.7875], ["C", "2i", 0.456, 0.4837, 0.2632], ["C", "2i", 0.4688, 0.6038, 0.8091], ["C", "2i", 0.4766, 0.1234, 0.3079], ["H", "2i", 0.0297, 0.551, 0.1946], ["H", "2i", 0.1122, 0.9995, 0.6171], ["H", "2i", 0.2481, 0.8636, 0.994], ["H", "2i", 0.2578, 0.6883, 0.9565], ["H", "2i", 0.3288, 0.1057, 0.8964], ["H", "2i", 0.3448, 0.4555, 0.4075], ["H", "2i", 0.3587, 0.1513, 0.4429], ["H", "2i", 0.3616, 0.1308, 0.7751], ["H", "2i", 0.4268, 0.5391, 0.8738], ["H", "2i", 0.4404, 0.7329, 0.9974], ["H", "2i", 0.4474, 0.6081, 0.2472], ["H", "2i", 0.4676, 0.9438, 0.1473], ["H", "2i", 0.4805, 0.9995, 0.3239], ["N", "2i", 0.0801, 0.8622, 0.1736], ["N", "2i", 0.1545, 0.3145, 0.5926], ["N", "2i", 0.1864, 0.3286, 0.0109], ["N", "2i", 0.27, 0.7827, 0.4333], ["N", "2i", 0.3672, 0.8794, 0.855]]}}, "measured": ["Measured at 100 K: a = 7.325 Å, b = 7.982 Å, c = 13.452 Å, α = 74.44°, β = 87.05° and γ = 80.30° (Dahl, Acta Crystallographica C, 2000; COD 2011023). The relaxed volume is 4.1% smaller. In the measured cell, the relaxed fractional coordinates put every atom but H within 0.09 Å of its measured place, and every H within 0.26 Å. A measured place of H is often rough, above all where it was found with X-rays, which hardly see H and put it too near the atom that it is bonded to."], "notes_on_the_results": {"notes": ["DFT reaches this structure both by itself and after a learned potential has taken the relaxation's first steps. No distortion of lower symmetry was looked for, except any that an order of spins or orbitals brings, so the crystal may be unstable against one.", "The strongest bonds, judged by their lengths, form separate C₈H₁₁N and C₁₀H₂N₄ groups, and the shortest contact between those is H–H at 2.20 Å. That joins two of one kind of part, and not parts of different kinds. Between atoms other than H it is C–N at 3.02 Å.", "No moments survive from a start with parallel spins.", "The band gap is direct, at the zone-boundary point k = (0.5, 0, −0.5). Here k is in the reciprocal axes of the conventional cell.", "In our tests on crystals of molecules, so narrow a gap in r²SCAN+rVV10 was typically 25 to 40% narrower than HSE06's, which may itself be too narrow."]}, "run_times": {"relaxation_and_ground_state": ["The learned potential PET-MAD, first guess at the structure, which DFT may not use (72 atoms): 51 s on 4 vCPUs (AMD EPYC).", "r²SCAN+rVV10 single point, 2 runs (72 atoms, 18 k-points, spin-polarised): 14 to 15 s each on 16 vCPUs (AMD EPYC).", "r²SCAN+rVV10 relaxation, 4 runs (72 atoms): from 22 s (32 k-points, 2 steps) to 66 s (72 k-points, 2 steps) on 16 vCPUs, summing to 2.8 min.", "r²SCAN+rVV10 single point with band energies, 2 runs (72 atoms, 32 k-points): 49 s (bands at 141 k-points) and 63 s (bands at 24 k-points) on 16 vCPUs.", "Together these used 86 vCPU-minutes."]}}